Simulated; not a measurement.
{"formula": "Na3Mg2TcO6", "space_group": "C2/m", "property": "a calculation that gave no result", "of": {"calculation": "magnetocrystalline anisotropy", "settings": {"functional": "r2SCAN", "self-consistent": false}}, "method": {"name": "magnetocrystalline anisotropy, for the crystal as relaxed in r²SCAN", "program": "dft"}, "notes": ["The remaining notes are on the crystal's structure and ground state.", "r²SCAN can choose the wrong magnetic order, or give one to a crystal that really has none."], "caution": "The crystal's structure or ground state is in some doubt; see the notes after the results.", "structure": {"cell": {"a": 5.257, "b": 9.167, "c": 5.605, "beta": 108.27}, "sites": [["Na", "2a", 0, 0, 0], ["Na", "4g", 0, 0.3292, 0], ["Mg", "4h", 0, 0.1681, 0.5], ["Tc", "2d", 0, 0.5, 0.5], ["O", "4i", 0.2543, 0, 0.7003], ["O", "8j", 0.2265, 0.3411, 0.7042]], "relaxed_in": "r²SCAN", "starting_structure": "a calculated one from the Alexandria database"}, "ground_state": {"method": "r²SCAN", "program": "dft", "energy_above_hull_meV_per_atom": 1, "magnetic_order": "ferromagnetic"}, "notes_on_the_results": {"notes": ["The anisotropy is not settled, since second variation couldn't be solved, and self-consistent runs alone aren't made for an order of so low a symmetry. The finest k-mesh has 75 points, with a smearing of 0.05 eV.", "The remaining notes are on the crystal's structure and ground state.", "A distortion to a lower symmetry strains the crystal by up to 0.6% and shifts atoms by up to 0.03 Å, which is averaged out in the structure that is given.", "Without a U, the gap in r²SCAN of a compound with moments on an open d shell can be several times too narrow."]}, "run_times": {"this_calculation": ["r²SCAN single point with force-theorem magnetic anisotropy, stopped by an error (24 atoms, 75 k-points, spin-polarised): 94 s on 16 vCPUs (Intel Xeon).", "r²SCAN single point (24 atoms, 75 k-points, spin-polarised): 36 s on 16 vCPUs (Intel Xeon).", "pymatgen, Ewald sums of magnetic dipoles: 2 s on 4 vCPUs (AMD EPYC).", "Together these used 35 vCPU-minutes."]}}